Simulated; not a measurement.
{"formula": "CePtGa", "space_group": "Pnma", "property": "relaxed structure and formation energy", "method": {"name": "r²SCAN", "program": "dft", "known_error": "On alloys and other crystals with few anions or none in our tests, it missed measured formation enthalpies by 0.05 eV per atom and volumes by 1.5% on average."}, "notes": ["A learned potential took the relaxation's first steps, and DFT finished it. No distortion of lower symmetry was looked for, except any that an order of spins or orbitals brings, so the crystal may be unstable against one.", "The values with spin–orbit coupling rest on a further run, with no atom moved and the spins started along c. All the others leave it out.", "The hull is built from a list of measured and predicted phases of these elements, in the same method. Most of those were relaxed by a learned potential and then loosely by DFT, which in a few left the potential's cell as it was.", "In our tests the cohesive energies of 22 transition metals missed by 0.4 eV per atom on average, and a compound carries its elements' errors in proportion.", "The states at the Fermi level are averaged over about 0.1 eV.", "The formation energy is relative to fcc Ce, fcc Pt and α-Ga.", "r²SCAN leaves the 4f electron of trivalent Ce at the Fermi level, which can make an insulator a metal. A partly filled 4f shell has several states in r²SCAN, and a calculation can end in one that is up to 0.1 eV per atom above the lowest.", "r²SCAN can give a metal moments that are too large, or that the real one lacks, and can choose the wrong order.", "The moment on Ce is the spin alone, without the orbital moment, which opposes the spin and is usually larger."], "caution": "Some of these results are doubtful; see the notes after them.", "values": {"formation_energy_eV_per_atom": -1.112, "energy_above_hull_meV_per_atom": 0, "cohesive_energy_eV_per_atom": 5.28, "band_gap_eV": 0.0, "states_at_fermi_level_per_eV_per_atom": 0.98, "unenhanced_sommerfeld_coefficient_mJ_per_K2_per_mol_of_atoms": 2.31, "density_g_per_cm3": 10.8, "volume_Å3_per_atom": 20.75, "magnetic_order": "ferromagnetic", "kind_of_order_is_decided_in_this_method": false, "net_moment_μB_per_formula_unit": 1.06, "formation_energy_with_spin_orbit_eV_per_atom": -1.102, "band_gap_with_spin_orbit_eV": 0.0, "states_at_fermi_level_with_spin_orbit_per_eV_per_atom": 1.11, "dimensions_of_bonding": 3, "is_polar": false, "nearest_neighbours_Å": {"Pt–Ga": 2.64, "Ce–Pt": 2.96}, "neighbours": {"Ce": "6 Pt at 2.96 to 3.51 Å, 6 Ga (1 at 3.11, 2 at 3.14 and 3 at 3.30 Å) and 4 Ce (2 at 3.65 and 2 at 3.84 Å)", "Pt": "4 Ga (2 at 2.64, 1 at 2.66 and 1 at 2.78 Å) and 5 Ce (1 at 2.96, 2 at 3.10 and 2 at 3.21 Å)", "Ga": "4 Pt (2 at 2.64, 1 at 2.66 and 1 at 2.78 Å) and 6 Ce (1 at 3.11, 2 at 3.14 and 3 at 3.30 Å)"}, "shortest_distances_of_other_pairs_Å": {"Ga–Ga": 3.51}, "lowest_mixture_of_other_formulas": [{"formula": "Ce3Pt4Ga4", "space_group": "Immm", "share_of_atoms": 0.611, "formation_energy_eV_per_atom": -1.084, "structure_is_from": "Alexandria"}, {"formula": "CePt", "space_group": "Cmcm", "share_of_atoms": 0.222, "formation_energy_eV_per_atom": -1.208, "structure_is_from": "the Materials Project"}, {"formula": "CeGa2", "space_group": "I4_1/amd", "share_of_atoms": 0.167, "formation_energy_eV_per_atom": -0.733, "structure_is_by_analogy": true}], "energy_above_that_mixture_meV_per_atom": -59}, "structure": {"cell": {"a": 7.143, "b": 4.497, "c": 7.752}, "sites": [["Ce", "4c", 0.0195, 0.25, 0.2], ["Pt", "4c", 0.2812, 0.25, 0.9045], ["Ga", "4c", 0.1692, 0.25, 0.5771]], "relaxed_in": "r²SCAN", "before_relaxation": {"source": "a calculated one from the Materials Project", "space_group": "Pnma", "cell": {"a": 7.142, "b": 4.497, "c": 7.751}, "sites": [["Ce", "4c", 0.0194, 0.25, 0.2003], ["Pt", "4c", 0.2811, 0.25, 0.9047], ["Ga", "4c", 0.1698, 0.25, 0.5774]]}}, "measured": ["The measured magnetic order is antiferromagnetic, by magnetic susceptibility, at low temperature (Adroja et al., Physica B: Condensed Matter, 1996).", "The measured Néel temperature is 2.9 K, by magnetic susceptibility (Adroja et al., Physica B: Condensed Matter, 1996).", "Another published value of the Néel temperature is 3.5 K, on a single crystal (quoted by Gupta and Suresh, arXiv:1408.3238, 2014).", "A real order can be non-collinear, or repeat over a longer distance than any of the few arrangements that are calculated."], "notes_on_the_results": {"notes": ["Learned potentials relaxed some other structures of this formula and put them higher, and DFT didn't calculate them, so one may still be lower. The nearest is in space group P-62m, and is estimated to lie about 20 meV per atom higher.", "The relaxed crystal is itself among the listed phases, one from the Materials Project, and the Materials Project or the COD lists a sample in its space group.", "The magnetic order is undecided, since the lowest states are too close to rank with confidence."]}, "run_times": {"relaxation_and_ground_state": ["r²SCAN single point, 2 runs (12 atoms): 59 s (200 k-points, light settings) and 92 s (54 k-points, spin-polarised) on 4 vCPUs (AMD EPYC).", "r²SCAN single point, 15 runs (spin-polarised): from 55 s (12 atoms, 192 k-points, light settings) to 10 min (24 atoms, 105 k-points, light settings) on 16 vCPUs (AMD EPYC), summing to 48 min.", "r²SCAN relaxation (12 atoms, 168 k-points, spin-polarised, 8 steps): 4.3 min on 16 vCPUs (AMD EPYC).", "r²SCAN single point with band energies (12 atoms, 360 k-points, bands at 176 k-points, spin-polarised): 2.6 min on 16 vCPUs (AMD EPYC).", "r²SCAN single point with density of states (12 atoms, 108 k-points, 864-point k-mesh for the density of states, spin-polarised): 85 s on 16 vCPUs (AMD EPYC).", "r²SCAN+SOC single point with density of states (12 atoms, 108 k-points, 864-point k-mesh for the density of states): 11 min on 16 vCPUs (AMD EPYC).", "Together these used 18 vCPU-hours."]}}